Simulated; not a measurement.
{"formula": "FeZnGe4", "space_group": "I4/mcm", "property": "Bader charges", "method": {"name": "r²SCAN, with Bader's analysis of the density", "program": "our DFT code", "known_error": "In our tests on over 100 crystals, our DFT code's and VASP's mean charges of an element differed by 0.01 e in the median, and by about 0.3 e at most, in perchlorates, where our DFT code's match a calculation with all the electrons."}, "notes": ["A Bader charge is not an oxidation state: in a salt it's usually smaller, and in an alloy it also counts how the atoms share the space.", "Our own script averages the atoms' charges, and gives any maximum of the density on a bond between two like atoms of a non-metal or metalloid to those atoms.", "Electrons between the atoms, as in an electride, count as an atom's unless the density has a maximum there.", "The remaining notes are on the crystal's structure and ground state.", "r²SCAN puts the magnetic metals Cr, Fe and Co too low in energy beside many of their compounds, so one that has been made can seem unstable, most of all where that element is among its competing phases.", "r²SCAN can give a metal moments that are too large, or that the real one lacks, and can choose the wrong order."], "structure": {"cell": {"a": 6.084, "c": 10.035}, "sites": [["Fe", "4a", 0, 0, 0.25], ["Zn", "4c", 0, 0, 0], ["Ge", "16l", 0.1509, 0.6509, 0.1404]], "relaxed_in": "r²SCAN", "starting_structure": "a calculated one from the Alexandria database"}, "values": {"mean_charges_e": {"Fe": -0.06, "Zn": 0.33, "Ge": -0.07}, "mean_basin_volumes_Å3": {"Fe": 11.8, "Zn": 12.5, "Ge": 17.1}}, "ground_state": {"method": "r²SCAN", "program": "our DFT code", "energy_above_hull_meV_per_atom": 191, "magnetic_order": "antiferromagnetic"}, "run_times": {"this_property": ["Our DFT code, r²SCAN single point with Bader charges (24 atoms, 256 k-points, spin-polarised): 3.2 min on 16 vCPUs (Intel Xeon)."]}}